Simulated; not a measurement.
{"formula": "Sr(VO)2(PO4)2·4H2O", "space_group": "Cc", "property": "band gap", "method": {"name": "HSE06, without phonons or spin–orbit coupling", "program": "dft", "known_error": "In our tests on seven magnetic oxides of Ti or V, HSE06's gap was 0.9 to 2.2 eV wider than the measured one."}, "notes": ["The least direct gap is taken within one spin.", "HSE06's band edges were sought on its k-mesh, at points where the ground state's bands lie at or near their edges, and where its own levels pointed to a narrower gap. So a place that symmetry doesn't fix is usually taken from those bands, and is only rough.", "Excitations within a partly filled d shell can absorb light far below this gap.", "Coordinates of k are in the reciprocal axes of the conventional cell.", "The remaining notes are on the crystal's structure and ground state.", "r²SCAN+U can choose the wrong magnetic order, or give one to a crystal that really has none.", "A U can give moments to a compound with one d electron that really has none, as it does the metal SrVO₃, and VO₂, whose ions really pair."], "caution": "The crystal's structure or ground state is in some doubt; see the notes after the results.", "structure": {"cell": {"a": 9.015, "b": 8.996, "c": 12.818, "beta": 100.49}, "sites": [["Sr", "4a", 0.0035, 0.1902, -0.0018], ["V", "4a", 0.1194, 0.1098, 0.7017], ["V", "4a", 0.1452, 0.3853, 0.2898], ["H", "4a", 0.0543, 0.144, 0.4461], ["H", "4a", 0.2222, 0.5014, 0.4977], ["H", "4a", 0.2018, 0.0682, 0.5032], ["H", "4a", 0.1935, 0.3404, 0.5382], ["H", "4a", 0.2934, 0.3166, 0.9318], ["H", "4a", 0.3383, 0.288, 0.0568], ["H", "4a", 0.4144, -0.004, 0.9296], ["H", "4a", 0.4296, 0.0248, 0.0522], ["P", "4a", 0.3832, 0.3598, 0.7451], ["P", "4a", 0.3828, 0.1403, 0.2428], ["O", "4a", 0.0012, 0.2287, 0.3237], ["O", "4a", 0.096, 0.0874, 0.5108], ["O", "4a", 0.1078, 0.3689, 0.1636], ["O", "4a", 0.1349, 0.1164, 0.8279], ["O", "4a", 0.2104, 0.3957, 0.476], ["O", "4a", 0.2559, 0.315, 0.9981], ["O", "4a", 0.2556, 0.0533, 0.1738], ["O", "4a", 0.2738, 0.2558, 0.673], ["O", "4a", 0.3021, 0.4561, 0.8159], ["O", "4a", 0.3212, 0.2442, 0.3203], ["O", "4a", 0.3854, 0.0405, 0.495], ["O", "4a", 0.4567, 0.4544, 0.6678], ["O", "4a", 0.4623, 0.2278, 0.1643], ["O", "4a", 0.4948, 0.038, 0.3142]], "relaxed_in": "r²SCAN+U (U = 1 eV on V)", "starting_structure": "a calculated one from the Materials Project"}, "values": {"band_gap_eV": 3.8, "gap_type": "indirect", "valence_top_at": "Γ", "conduction_bottom_at": "zone-boundary point k = (0, 1, 0)", "least_direct_gap_eV": 3.98, "least_direct_gap_at": "near k = (0.27, 0.22, −0.57)", "sizes_of_the_largest_moments_within_atomic_spheres_μB": {"V": 0.72, "O": 0.11}}, "ground_state": {"method": "r²SCAN+U", "program": "dft", "energy_above_hull_meV_per_atom": 0, "band_gap_eV": 2.11, "magnetic_order": "ferromagnetic", "kind_of_order_is_decided_in_this_method": false}, "notes_on_the_results": {"notes": ["Both edges belong to the majority spin.", "The remaining notes are on the crystal's structure and ground state.", "The magnetic order is undecided, since the lowest states are too close to rank with confidence.", "The gap depends on the order: in r²SCAN+U and on the same k-points, another state, with opposed spins and no net moment, has a gap that is 0.23 eV wider."]}, "run_times": {"this_property": ["HSE06 single point with band energies (54 atoms, 16 k-points, bands at 4 k-points, spin-polarised): 2.5 min on 16 vCPUs (AMD EPYC)."]}}